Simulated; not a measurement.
{"material": "amorphous Zr₀.₉Si₀.₁O₁.₂₂N₀.₅₂ on monolayer MoS₂", "family": "amorphous insulators on monolayer channels", "design": {"channel": "MoS2", "host": "Zr", "guest": "Si", "share": 0.1, "nitrogen": 0.3}, "what": "one cell of amorphous Zr₀.₉Si₀.₁O₁.₂₂N₀.₅₂", "formula": "Zr34N20O46Si4", "method": "Quenched from the melt with the learned potential PET-MAD, which also gave the vibrations, and relaxed with its cell in r²SCAN (our DFT code). The gap with vibrations is from one snapshot, so its difference from the gap at rest is noisy. A gap is at Γ. It passes over one filled level for every 20 anions, and up to as many empty ones that are spread over fewer than ten atoms. The optical permittivity is from r²SCAN in VASP.", "check_against_measurements": {"summary": "This method failed its check, against 20 barriers for holes by photoemission on MoS₂ and WS₂ of one or more layers. A change of insulator was 1.31 eV off (root mean square), where 0.5 was allowed and predicting no change gives 1.28. The values were 1.0 eV off, and the worst, one each of TiO₂ and ZnO, 2.5 eV. Three changes of channel on silica were 0.95 eV off, against 0.57. Six conduction edges by internal photoemission were from 0.4 eV too low to 1.4 eV too high. These figures are from before hydrogen was tethered to the anions in the melt. The channel's gap, which the barrier for electrons subtracts, is unchecked, as are the density, the permittivity and the bonds.", "properties": {}}, "caveats": ["By our own rule, a cell is partly crystallised if its cations' strongest Bragg peak is over half a perfect crystal's. Glassy ones have 0.15 to 0.4 of it, and some lie between.", "The hybrid's gaps of these glasses can miss those of real films by about 2 eV either way. Silica's is 9.9 eV against a measured 8.9 (Afanas'ev and Stesmans, 2000)."], "quench_ps": 14.1, "partly_crystallised": false, "density_g_cm3": 5.015, "optical_permittivity_zz": 5.128, "gap_ev": {"r2scan": 3.263, "hse06": 4.082, "dielectric_dependent_pbe0": 4.395, "dielectric_dependent_pbe0_with_vibrations": 4.059}, "cations": {"Si": {"anions_around": 4.0, "median_bond_angstrom": 1.684}, "Zr": {"anions_around": 6.088, "median_bond_angstrom": 2.148}}, "largest_force_left_ev_angstrom": 0.03, "structure_from_learned_potential": {"lattice_angstrom": [[11.153, 0.0, 0.0], [0.0, 11.153, 0.0], [0.0, 0.0, 11.153]], "sites_fractional": [["N", 0.9268, 0.9881, 0.5144], ["Zr", 0.4106, 0.2907, 0.224], ["Zr", 0.618, 0.7173, 0.6856], ["O", 0.6459, 0.6791, 0.2591], ["Zr", 0.349, 0.8281, 0.427], ["O", 0.1574, 0.6459, 0.6486], ["O", 0.9597, 0.0374, 0.2449], ["Zr", 0.8714, 0.1666, 0.8979], ["O", 0.1545, 0.0618, 0.4132], ["O", 0.7302, 0.5747, 0.8737], ["Zr", 0.1151, 0.94, 0.2566], ["O", 0.8111, 0.7494, 0.0655], ["N", 0.2954, 0.9923, 0.2437], ["O", 0.4693, 0.7241, 0.797], ["Zr", 0.9301, 0.3297, 0.6363], ["Zr", 0.3439, 0.5902, 0.1534], ["O", 0.572, 0.3677, 0.0587], ["O", 0.5811, 0.3003, 0.2844], ["Zr", 0.1095, 0.9603, 0.5686], ["O", 0.15, 0.832, 0.416], ["O", 0.5563, 0.5481, 0.6314], ["Zr", 0.5775, 0.9969, 0.4955], ["N", 0.765, 0.0577, 0.7739], ["O", 0.5147, 0.5992, 0.0764], ["N", 0.6646, 0.8617, 0.5828], ["O", 0.7843, 0.313, 0.7965], ["O", 0.9683, 0.862, 0.956], ["O", 0.7626, 0.8684, 0.255], ["O", 0.6286, 0.4941, 0.3951], ["O", 0.3141, 0.5343, 0.7808], ["Zr", 0.315, 0.7232, 0.6955], ["Zr", 0.1304, 0.7377, 0.0208], ["Zr", 0.6422, 0.2078, 0.7148], ["O", 0.3474, 0.2693, 0.7921], ["O", 0.5687, 0.8634, 0.1115], ["N", 0.4344, 0.7195, 0.5441], ["O", 0.1433, 0.3476, 0.6705], ["Zr", 0.8897, 0.1269, 0.411], ["N", 0.0336, 0.7707, 0.1995], ["Zr", 0.6477, 0.9914, 0.9076], ["O", 0.455, 0.9401, 0.9119], ["O", 0.5581, 0.3748, 0.8252], ["N", 0.3452, 0.4405, 0.5288], ["N", 0.2888, 0.8888, 0.6201], ["O", 0.8161, 0.7295, 0.7084], ["Zr", 0.4448, 0.2788, 0.951], ["Si", 0.1733, 0.4079, 0.0637], ["O", 0.6687, 0.8136, 0.8634], ["Zr", 0.4548, 0.5581, 0.4493], ["Zr", 0.1282, 0.5085, 0.7909], ["Zr", 0.4961, 0.7522, 0.9778], ["O", 0.4308, 0.4763, 0.2737], ["Zr", 0.8743, 0.9278, 0.1128], ["Zr", 0.0961, 0.9508, 0.8554], ["N", 0.2983, 0.2395, 0.3577], ["Zr", 0.9043, 0.3748, 0.1773], ["O", 0.9652, 0.5055, 0.691], ["O", 0.4153, 0.1541, 0.0901], ["Zr", 0.683, 0.3228, 0.4382], ["Zr", 0.4334, 0.4248, 0.6922], ["N", 0.3243, 0.3895, 0.0807], ["N", 0.132, 0.3773, 0.921], ["N", 0.5193, 0.0656, 0.6656], ["N", 0.0279, 0.6355, 0.8934], ["Zr", 0.828, 0.9267, 0.6551], ["Zr", 0.6106, 0.4884, 0.2042], ["O", 0.8291, 0.2814, 0.3071], ["O", 0.7889, 0.2294, 0.5725], ["Si", 0.2927, 0.0887, 0.3639], ["O", 0.0919, 0.4809, 0.4431], ["O", 0.0816, 0.3423, 0.1549], ["Zr", 0.1941, 0.3408, 0.4892], ["Zr", 0.1104, 0.664, 0.3325], ["Zr", 0.7105, 0.4142, 0.9403], ["Si", 0.945, 0.5184, 0.425], ["Zr", 0.3667, 0.0145, 0.7428], ["Zr", 0.1574, 0.2231, 0.8222], ["N", 0.7745, 0.5069, 0.1252], ["N", 0.9547, 0.5319, 0.2738], ["N", 0.781, 0.0431, 0.0208], ["O", 0.2153, 0.8165, 0.8574], ["Zr", 0.3321, 0.9793, 0.0568], ["O", 0.6953, 0.106, 0.418], ["N", 0.3283, 0.7562, 0.058], ["Zr", 0.8353, 0.666, 0.222], ["N", 0.9499, 0.6692, 0.4573], ["N", 0.0124, 0.869, 0.7035], ["O", 0.5746, 0.161, 0.8912], ["O", 0.3923, 0.0263, 0.4515], ["Si", 0.622, 0.8253, 0.2436], ["O", 0.1774, 0.0731, 0.6995], ["O", 0.5652, 0.3072, 0.5797], ["O", 0.8441, 0.3051, 0.0162], ["O", 0.0149, 0.2487, 0.4892], ["Zr", 0.9825, 0.6848, 0.6358], ["O", 0.039, 0.1101, 0.9364], ["O", 0.5309, 0.8702, 0.3484], ["Zr", 0.8546, 0.7029, 0.895], ["O", 0.1529, 0.9319, 0.066], ["O", 0.9841, 0.2038, 0.7504], ["O", 0.1649, 0.5606, 0.1028], ["O", 0.8458, 0.4371, 0.4904], ["O", 0.265, 0.0728, 0.9046], ["N", 0.3055, 0.6676, 0.3263]]}, "structure_after_r2scan": {"lattice_angstrom": [[11.077, -0.227, 0.207], [-0.227, 11.332, -0.428], [0.207, -0.428, 11.181]], "sites_fractional": [["N", 0.9287, 0.9931, 0.5143], ["Zr", 0.4118, 0.2884, 0.2219], ["Zr", 0.6163, 0.7276, 0.6851], ["O", 0.6558, 0.6615, 0.2775], ["Zr", 0.3491, 0.8192, 0.4325], ["O", 0.1651, 0.6528, 0.6547], ["O", 0.9431, 0.0233, 0.2352], ["Zr", 0.8758, 0.1598, 0.8898], ["O", 0.1467, 0.057, 0.4014], ["O", 0.7381, 0.5671, 0.8873], ["Zr", 0.0977, 0.9315, 0.2515], ["O", 0.8262, 0.7354, 0.0775], ["N", 0.2713, 0.0007, 0.2141], ["O", 0.4716, 0.745, 0.8055], ["Zr", 0.9257, 0.3342, 0.6449], ["Zr", 0.35, 0.5747, 0.1531], ["O", 0.5676, 0.3642, 0.0588], ["O", 0.5817, 0.2958, 0.2829], ["Zr", 0.1132, 0.9672, 0.5588], ["O", 0.1527, 0.834, 0.4095], ["O", 0.5611, 0.5591, 0.6307], ["Zr", 0.578, 0.9912, 0.4878], ["N", 0.7612, 0.059, 0.7715], ["O", 0.5229, 0.6018, 0.0881], ["N", 0.6636, 0.8667, 0.5846], ["O", 0.7887, 0.3082, 0.7954], ["O", 0.9078, 0.8919, 0.9478], ["O", 0.7739, 0.851, 0.2866], ["O", 0.6303, 0.486, 0.402], ["O", 0.3199, 0.5535, 0.7793], ["Zr", 0.3182, 0.7438, 0.7062], ["Zr", 0.1363, 0.7164, 0.0442], ["Zr", 0.6371, 0.2095, 0.7115], ["O", 0.3431, 0.2978, 0.7801], ["O", 0.6155, 0.8415, 0.1292], ["N", 0.4315, 0.7216, 0.5546], ["O", 0.137, 0.3615, 0.6704], ["Zr", 0.8867, 0.1253, 0.4159], ["N", 0.0371, 0.7501, 0.2102], ["Zr", 0.64, 0.9989, 0.9088], ["O", 0.4717, 0.9339, 0.9814], ["O", 0.5617, 0.3676, 0.8262], ["N", 0.3515, 0.4375, 0.5344], ["N", 0.2841, 0.8947, 0.6072], ["O", 0.8119, 0.7323, 0.7077], ["Zr", 0.431, 0.276, 0.941], ["Si", 0.1688, 0.4029, 0.0604], ["O", 0.6729, 0.8129, 0.8812], ["Zr", 0.4576, 0.5565, 0.4557], ["Zr", 0.1379, 0.517, 0.7872], ["Zr", 0.5022, 0.7526, 0.9925], ["O", 0.4316, 0.4721, 0.2757], ["Zr", 0.8216, 0.9308, 0.1171], ["Zr", 0.0721, 0.9168, 0.8693], ["N", 0.3003, 0.2321, 0.3562], ["Zr", 0.9019, 0.3624, 0.178], ["O", 0.965, 0.5129, 0.7063], ["O", 0.4101, 0.1606, 0.0862], ["Zr", 0.6826, 0.3217, 0.4361], ["Zr", 0.4422, 0.4318, 0.6935], ["N", 0.3195, 0.3852, 0.0772], ["N", 0.1265, 0.3924, 0.9156], ["N", 0.5131, 0.0745, 0.6424], ["N", 0.0441, 0.6876, 0.8854], ["Zr", 0.8301, 0.9257, 0.6506], ["Zr", 0.6147, 0.4828, 0.2094], ["O", 0.8332, 0.2733, 0.311], ["O", 0.7873, 0.2271, 0.568], ["Si", 0.2881, 0.0822, 0.3475], ["O", 0.0973, 0.4725, 0.4396], ["O", 0.0762, 0.3258, 0.1418], ["Zr", 0.1946, 0.3375, 0.4876], ["Zr", 0.1163, 0.6556, 0.3381], ["Zr", 0.7141, 0.4094, 0.9464], ["Si", 0.9504, 0.5096, 0.4305], ["Zr", 0.3477, 0.036, 0.7188], ["Zr", 0.1571, 0.2322, 0.8099], ["N", 0.7806, 0.4956, 0.1289], ["N", 0.9528, 0.5203, 0.2807], ["N", 0.7574, 0.0602, 0.0277], ["O", 0.264, 0.9009, 0.8417], ["Zr", 0.3148, 0.0018, 0.0313], ["O", 0.6941, 0.0978, 0.4086], ["N", 0.324, 0.7242, 0.0478], ["Zr", 0.85, 0.6594, 0.2304], ["N", 0.9633, 0.6598, 0.4701], ["N", 0.0165, 0.8745, 0.6958], ["O", 0.5517, 0.1497, 0.8739], ["O", 0.3874, 0.0145, 0.4208], ["Si", 0.6359, 0.8014, 0.263], ["O", 0.2011, 0.1112, 0.6558], ["O", 0.5706, 0.3136, 0.5863], ["O", 0.8445, 0.2988, 0.0103], ["O", 0.0147, 0.2498, 0.4923], ["Zr", 0.9881, 0.6849, 0.6467], ["O", 0.0489, 0.0945, 0.9061], ["O", 0.5297, 0.8474, 0.3554], ["Zr", 0.8412, 0.7126, 0.8986], ["O", 0.1346, 0.9033, 0.0517], ["O", 0.9856, 0.2071, 0.7438], ["O", 0.1595, 0.5476, 0.1198], ["O", 0.8492, 0.4336, 0.5016], ["O", 0.2895, 0.1274, 0.8968], ["N", 0.3072, 0.6576, 0.3314]]}, "run_times": ["r²SCAN and HSE06 on the channel in our DFT code, 2 runs (3 to 12 atoms): 8 to 30 s each on 16 vCPUs (AMD EPYC, Intel Xeon).", "melt, quench and vibrations of the glass with PET-MAD, 6 runs (104 atoms): 946 to 2,155 s each on 4 vCPUs (AMD EPYC, Intel Xeon).", "r²SCAN relaxation of the glass in our DFT code, 6 runs (104 atoms): 159 to 1,494 s each on 16 vCPUs (AMD EPYC, Intel Xeon).", "levels of the glass in our DFT code, once with HSE06 and twice with dielectric-dependent PBE0, 6 runs (104 atoms): 212 to 431 s each on 16 vCPUs (AMD EPYC).", "melt and quench of the film with PET-MAD, 16 runs (121 atoms): 1,319 to 2,194 s each on 4 vCPUs (AMD EPYC, Intel Xeon).", "relaxation of the sheet on the film with PET-MAD and D3, 16 runs (157 atoms): 412 to 979 s each on 4 vCPUs (AMD EPYC).", "r²SCAN+rVV10 relaxation of the stack in our DFT code, 16 runs (157 atoms): 68 to 267 s each on 16 vCPUs (AMD EPYC, Intel Xeon)."]}